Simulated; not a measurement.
{"formula": "NaMgF3", "space_group": "Pnma", "property": "the elastic constants, and the bulk, shear and Young's moduli", "method": {"name": "small strains, starting from the crystal as relaxed in PBE", "program": "our DFT code", "run_in": "PBE", "as_run": ["Our DFT code strained the relaxed crystal, in PBE."], "in_general": "The cell is strained slightly along each independent direction, its atoms are relaxed, and the elastic constants are read from the stresses, in the ground state's own method and magnetic order. The moduli are Hill's means for a dense polycrystal at 0 K. They say how a perfect crystal gives at first, and nothing of when it yields or breaks. Our DFT code, VASP or ABINIT gives the forces and stresses, and our own scripts fit the constants to them. Outside our DFT code they also relax the atoms, and they correct VASP's stress for its cutoff."}, "notes": ["Our DFT code strained the relaxed crystal, in PBE."], "values": {"bulk_modulus_in_GPa": 67, "shear_modulus_in_GPa": 41, "Young's_modulus_in_GPa": 102}, "structure": {"cell": {"a": 5.575, "b": 7.774, "c": 5.43}, "sites": [["Na", "4c", 0.0467, 0.25, 0.4879], ["Mg", "4a", 0, 0, 0], ["F", "4c", 0.4702, 0.25, 0.5921], ["F", "8d", 0.2058, 0.5482, 0.7034]], "relaxed_in": "PBE", "starting_structure": "a measured one from the Crystallography Open Database"}, "notes_on_the_results": {"notes": ["Elastic constants in GPa (atoms relaxed under strains of about 1%, x along a and y in the plane of a and b): C₁₁ = 127, C₁₂ = 39.3, C₁₃ = 44.9, C₂₂ = 126, C₂₃ = 35.5, C₃₃ = 115, C₄₄ = 38.1, C₅₅ = 42.3, C₆₆ = 41.6.", "A polycrystal, by Hill's mean: bulk modulus 67.4 GPa, shear modulus 40.9 GPa, Young's modulus 102 GPa, Poisson's ratio 0.25."]}, "run_times": {"this_calculation": ["Our DFT code, PBE relaxation in a fixed cell for the elastic constants, 6 runs (20 atoms, 72 k-points): from 9 s to 15 s (both of those: 4 steps) on 16 vCPUs, summing to 68 s.", "Our DFT code, PBE relaxation in a fixed cell for the elastic constants (20 atoms, 72 k-points, 2 steps): 9 s on 4 vCPUs (AMD EPYC).", "Together these used 19 vCPU-minutes."]}}